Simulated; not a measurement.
{"formula": "C12H11NO2", "space_group": "P-1", "property": "band gap", "method": {"name": "HSE06, without phonons or spin–orbit coupling, but for the values that name the coupling", "program": "dft", "known_error": ""}, "notes": ["Coordinates of k are in the reciprocal axes of the conventional cell."], "structure": {"cell": {"a": 7.018, "b": 7.445, "c": 10.703, "alpha": 103.54, "beta": 95.48, "gamma": 114.02}, "sites": [["C", "2i", 0.0267, 0.4615, 0.1952], ["C", "2i", 0.0533, 0.3666, 0.288], ["C", "2i", 0.1223, 0.6755, 0.2282], ["C", "2i", 0.1767, 0.4839, 0.4155], ["C", "2i", 0.1998, 0.3705, 0.5035], ["C", "2i", 0.2269, 0.1569, 0.9495], ["C", "2i", 0.2376, 0.7938, 0.3558], ["C", "2i", 0.2648, 0.7001, 0.4488], ["C", "2i", 0.3083, 0.2801, 0.6945], ["C", "2i", 0.3175, 0.4373, 0.628], ["C", "2i", 0.4236, 0.2283, 0.8925], ["C", "2i", 0.4486, 0.6463, 0.7005], ["H", "2i", -0.0216, 0.2002, 0.2643], ["H", "2i", 0.0693, 0.6317, 0.9027], ["H", "2i", 0.0819, 0.0774, 0.8724], ["H", "2i", 0.1095, 0.2037, 0.4648], ["H", "2i", 0.1056, 0.7521, 0.1563], ["H", "2i", 0.2214, 0.2867, 0.0193], ["H", "2i", 0.233, 0.0516, 0.0038], ["H", "2i", 0.304, 0.9601, 0.3824], ["H", "2i", 0.3503, 0.7953, 0.5479], ["H", "2i", 0.4395, 0.1004, 0.8281], ["H", "2i", 0.4327, 0.6796, 0.0298], ["O", "2i", 0.2103, 0.0956, 0.6424], ["O", "2i", 0.4214, 0.3685, 0.8184], ["N", "2i", 0.441, 0.1837, 0.2389]], "relaxed_in": "r²SCAN+rVV10", "starting_structure": "a measured one from the Crystallography Open Database"}, "values": {"band_gap_eV": 3.28, "gap_type": "indirect", "valence_top_at": "zone-boundary point k = (0.5, −0.5, 0.5)", "conduction_bottom_at": "zone-boundary point k = (0, 0, 0.5)", "least_direct_gap_eV": 3.41, "least_direct_gap_at": "zone-boundary point k = (0.5, 0, 0)", "band_gap_with_spin_orbit_eV": 3.28}, "ground_state": {"method": "r²SCAN+rVV10", "program": "dft", "energy_above_hull_meV_per_atom": 225, "band_gap_eV": 2.63, "magnetic_order": "none"}, "notes_on_the_results": {"notes": ["Spin–orbit coupling doesn't change the gap in r²SCAN on this structure, and so is taken not to change HSE06's.", "The remaining notes are on the crystal's structure and ground state.", "Its volume ends 10% smaller than in the measured structure from which it began. The calculation leaves out thermal and zero-point expansion."]}, "run_times": {"this_property": ["HSE06 single point with band energies (52 atoms, 24 k-points, bands at 5 k-points): 21 s on 32 vCPUs (Intel Xeon).", "r²SCAN single point, 2 runs (52 atoms): 11 s (24 k-points) and 19 s (90 k-points) on 16 vCPUs (Intel Xeon).", "r²SCAN single point with band energies, 2 runs (52 atoms, 24 k-points): 22 s (bands at 67 k-points) and 25 s (bands at 92 k-points) on 16 vCPUs (Intel Xeon).", "r²SCAN+SOC single point with band energies (52 atoms, 24 k-points, with a search for the band edges over many further k-points): 32 s on 16 vCPUs (Intel Xeon).", "Together these used 40 vCPU-minutes.", "Of these, the runs added for a study of the band edges with spin–orbit coupling (methods run: r²SCAN, r²SCAN+SOC) used 29 vCPU-minutes.", "A calculation may also rest on runs that weren't added for it."]}}